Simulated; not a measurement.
{"title": "On CoCl₂(10-14) with one added CoCl₂ unit, one Co atom takes 1 Br in exchange for the surface's halide", "sort": "ligand exchange", "process": "A model of a step in thermal atomic layer etching. Materials and reagents are varied systematically, so this pair needn't be a known or workable etch.", "surface": "CoCl₂(10-14) with one added CoCl₂ unit. The reacting atom is the added Co. As prepared it has 4 Cl as neighbours, of which 1 Cl is terminal. But the starting surface here is a rebuilt form that a search found, 0.15 eV below the prepared one in r²SCAN+rVV10, in which the Co atom has moved 2.9 Å and has 4 Cl as neighbours.", "notation": "Each energy is that of its equation's right side less the left, so it's negative where energy is released. What isn't in square brackets is a gas.", "series": [{"series": "On chlorides, heavier halides and chlorinated surfaces, a metal atom takes 1 Br in exchange for the surface's halide", "what_changes": "the surface", "here": "CoCl₂(10-14) with one added CoCl₂ unit"}, {"series": "On CoCl₂(10-14) with one added CoCl₂ unit, one Co atom takes 1 of an anionic ligand in exchange for the surface's halide", "what_changes": "the ligand", "here": "Br"}, {"series": "On CoCl₂(10-14) with one added CoCl₂ unit, one Co atom takes one Br after another", "what_changes": "their number", "here": 1}], "method": {"slab": "The slab was cut from the crystal, at r²SCAN+rVV10's lattice, as a stoichiometric and nonpolar one whose ending the learned potential PET-MAD chose. Both its sides were relaxed in r²SCAN+rVV10 before its lowest atoms were held. One formula unit was then put on top, in the lowest place that the potential found, as a model of a rough surface. Its ions start in high spin, all parallel. The searches for lower electronic states keep that order, and no Hubbard U is used. For this record DFT relaxed all but the 18 held atoms of the slab's 75 (Co₂₅Cl₅₀), in a periodic cell of 12.70 by 12.70 Å at 67° (1.49 nm²) that is 30 Å high.", "dft": "Plane-wave PAW DFT in our DFT code, with a cutoff of 570 eV (around which the plane waves fade out), the Γ point alone, Gaussian smearing of 0.02 eV and a dipole correction. Each gas is one molecule in a box, at the same cutoff. Structures were converged on r²SCAN+rVV10's own forces, to 0.03 eV/Å unless a doubt says otherwise, by our optimiser, in which a learned potential only chooses the next point. Each energy is then a single point with a search for lower electronic states, magnetic ones included. The values in HSE06-D3(BJ), rev-vdW-DF2, RPBE and ωB97M-V are such single points on r²SCAN+rVV10's structures, and not those methods' own minima or saddles. RPBE has no dispersion term, so can put a state that dispersion binds, as it does a large adsorbed molecule, far too high.", "search": "Each changed surface was searched with the potential PET-MAD-S 1.6, learned from r²SCAN without spin, with D3(BJ) added, in 144 to 480 relaxations from random starts, short hot dynamics, ligands placed anew and hops of anions. That potential was shown Mg in place of Co, and Zn for the reacting atom. The lowest forms were then annealed and ranked again by a second learned potential, for further starts. Only forms in which every ligand is whole and bonded to the reacting atom, and no other metal atom has moved by over 1.6 Å, were counted. Those counts include a deeper search, from new starts and with more moves of anions, for the surface without its Co atom and 2 Cl. The vacancy was also searched without the limit on moves, which gained 0.1 eV at most. More starts were then made from these states' forms and their relatives' (with other ligands, or more or fewer, on this slab or a like one), and most were first relaxed and ranked with a second learned potential. Such a start led DFT to the given form of [the starting surface] and [the surface with 1 Br on its Co atom and 1 Cl fewer]. This record's counts and times leave out that ranking, and the starts that weren't kept. Molecules' shapes and spins were searched with the learned potential OrbMol-v2. DFT relaxed the lowest one or few of each, and its own lowest is given. A lower form may exist.", "crystal": "The bulk crystal is CoCl₂ in the space group R-3m, relaxed in r²SCAN+rVV10, with a 7×7×7 mesh of k-points. It starts as a ferromagnet, and its largest moment in μB ends at 2.7 in HSE06-D3(BJ), 2.5 in RPBE, 2.5 in rev-vdW-DF2, 2.6 in r²SCAN+rVV10 and 2.7 in ωB97M-V."}, "known_errors": ["This sort missed our check against the temperatures at which chlorosilanes and TiCl₄ begin to etch fluoride powders, which tests only an order. Over 17 cases, the energy of an atom's whole removal from one flat face in r²SCAN+rVV10 put 28 of 38 like pairs (74%) in the measured order, where the mark was 75% and chance gives 50%. Those cases rest on seven slabs, and no other ligand or sort of surface was tested.", "A search with twice the effort and another seed led DFT to a form of one of the changed surfaces over 0.1 eV lower in 11 of 46 repeated cases (by up to 1.33 eV). Those repeats were made without any deeper search. On halides, slabs with 1.5 to 2.1 times the atoms changed 12 cases' energies by 0.076 eV on average (2.1% of their mean size), and by at most 0.22. VASP, on the same structures and where it found the same total moments, changed 26 cases' energies by 0.035 eV on average (1.3% of their mean size), and by at most 0.18. A finer k-mesh changed 24 cases' energies by 0.007 eV on average (0.2% of their mean size), and by at most 0.08.", "With two or more ligands on the atom, one search alone can miss a far lower form. ", "Molecules and crystals passed our check of the changes between like cases, against measured or tabulated enthalpies, which include the vibrations that these energies lack. r²SCAN+rVV10's mean errors, with their shares of the enthalpies' mean size, were 0.17 eV (5%) for 19 sublimations of halides, 0.10 eV (9%) for 13 gaseous dimers and adducts, 0.31 eV (33%) for 9 gas reactions that each exchange two to four F for Cl (half of it from InF₃ alone) and 0.33 eV (35%) for 4 reactions that form gaseous acetylacetonates. In the first two groups its values mostly lie above the enthalpies. On r²SCAN+rVV10's structures the four shares were 4, 8, 50 and 52% in HSE06-D3(BJ); 11, 10, 39 and 46% in rev-vdW-DF2; 43, 42, 41 and 53% in RPBE; 4, 5, 35 and 24% in ωB97M-V.", "Energies are electronic ones, extrapolated to no smearing, with no zero-point, thermal or entropy terms and no spin–orbit coupling. They hold for this slab and coverage, and the slab's size wasn't varied for this case.", "These are differences between minima. No barrier was calculated, nor any decomposition of the ligands, and each gas is the one written molecule, though some would condense or form larger ones."], "values": [{"quantity": "energy to take up the last ligand from its acid", "definition": "[the starting surface] + HBr → [the surface with 1 Br on its Co atom and 1 Cl fewer] + HCl", "eV": {"r²SCAN+rVV10": -0.17, "HSE06-D3(BJ)": -0.22, "rev-vdW-DF2": -0.19, "RPBE": -0.14, "ωB97M-V": -0.16}, "agreement": "The 4 methods with dispersion agree on the sign, and span 0.06 eV, or 35% of r²SCAN+rVV10's value. RPBE, without dispersion, has the same sign as r²SCAN+rVV10."}, {"quantity": "energy for the atom to leave with its ligands", "definition": "[the surface with 1 Br on its Co atom and 1 Cl fewer] → [the surface without its Co atom and 2 Cl] + CoClBr", "eV": {"r²SCAN+rVV10": 1.59, "HSE06-D3(BJ)": 1.45, "rev-vdW-DF2": 1.5, "RPBE": 0.37, "ωB97M-V": 1.37}, "agreement": "The 4 methods with dispersion agree on the sign, and span 0.22 eV, or 14% of r²SCAN+rVV10's value. RPBE, without dispersion, has the same sign as r²SCAN+rVV10."}, {"quantity": "energy for the atom to leave as its plain halide", "definition": "[the starting surface] → [the surface without its Co atom and 2 Cl] + CoCl₂", "eV": {"r²SCAN+rVV10": 1.56, "HSE06-D3(BJ)": 1.38, "rev-vdW-DF2": 1.44, "RPBE": 0.37, "ωB97M-V": 1.33}, "agreement": "The 4 methods with dispersion agree on the sign, and span 0.23 eV, or 15% of r²SCAN+rVV10's value. RPBE, without dispersion, has the same sign as r²SCAN+rVV10."}, {"quantity": "energy of the whole removal from this site", "definition": "[the starting surface] + HBr → [the surface without its Co atom and 2 Cl] + CoClBr + HCl", "eV": {"r²SCAN+rVV10": 1.43, "HSE06-D3(BJ)": 1.24, "rev-vdW-DF2": 1.31, "RPBE": 0.23, "ωB97M-V": 1.2}, "agreement": "The 4 methods with dispersion agree on the sign, and span 0.23 eV, or 16% of r²SCAN+rVV10's value. RPBE, without dispersion, has the same sign as r²SCAN+rVV10."}, {"quantity": "energy of the whole removal from the bulk crystal", "definition": "[one Co atom's share of the bulk crystal] + HBr → CoClBr + HCl", "eV": {"r²SCAN+rVV10": 2.17, "HSE06-D3(BJ)": 2.21, "rev-vdW-DF2": 1.76, "RPBE": 0.63, "ωB97M-V": 2.25}, "agreement": "The 4 methods with dispersion agree on the sign, and span 0.49 eV, or 23% of r²SCAN+rVV10's value. RPBE, without dispersion, has the same sign as r²SCAN+rVV10."}], "notes": ["In rev-vdW-DF2 a slab has next to no gap where r²SCAN+rVV10 gives it one, so those values are less sure.", "HSE06-D3(BJ)'s values are less sure, since the program warned of the starting surface, the surface with 1 Br on its Co atom and 1 Cl fewer and the surface without its Co atom and 2 Cl (dispersion reference change)."], "states": {"about": "All of these are r²SCAN+rVV10's, unless a key names another method. An atom's number is its place in the cell, and a bonded neighbour is any atom within about 1.3 times the sum of the covalent radii. Atoms' moments are Hirshfeld's. A slab's gap and edges are those of the whole thin slab at its k-points, surface states and underside included, so they aren't the material's own. Where a molecule has no bound empty level, its LUMO is a state of its box. The dipole is the whole cell's, and is positive where its positive end is on top. Numbers differ from state to state. Positions are those of the reacting atom, its ligands and their bonded neighbours, or of the atoms around a vacancy, with the vacuum along +z.", "each": [{"state": "the starting surface", "formula": "Co₂₅Cl₅₀", "other_starts_relaxed_by_dft_lie_higher_by_eV": [0.15], "bonded_neighbours_Å": {"Co73": "Cl74 2.19, Cl75 2.19, Cl63 2.30, Cl45 2.39"}, "bonds_that_tie_it_to_the_surface_Å": {"Co73": [2.19, 2.19, 2.3, 2.39]}, "bader_charges_e": {"Co73": 1.1}, "moments_muB": {"cell": 75.0, "Co73": 2.51, "sizes on the other Co": "2.62 to 2.64"}, "gap_eV": {"r²SCAN+rVV10": 1.24, "HSE06-D3(BJ)": 3.71}, "band_edges_from_the_vacuum_eV": {"r²SCAN+rVV10": {"highest_filled": -6.59, "lowest_empty": -5.35}, "HSE06-D3(BJ)": {"highest_filled": -7.79, "lowest_empty": -4.08}}, "dipole_e_Å": -0.15, "positions_Å": "Cl45 9.24 -4.32 13.93; Cl63 7.39 -1.58 14.16; Co73 8.33 -3.00 15.70; Cl74 10.11 -1.91 16.36; Cl75 6.64 -4.23 16.36"}, {"state": "the surface with 1 Br on its Co atom and 1 Cl fewer", "formula": "Co₂₅BrCl₄₉", "other_starts_relaxed_by_dft_lie_higher_by_eV": [0.17, 0.17, 0.17, 0.2, 0.2], "bonded_neighbours_Å": {"Co73": "Cl74 2.19, Cl63 2.19, Cl45 2.39, Br75 2.43"}, "bonds_that_tie_it_to_the_surface_Å": {"Co73": [2.19, 2.19, 2.39]}, "ligands'_bonds_to_metal_atoms_Å": ["Br: Br75–Co15 2.64, Br75–Co17 2.64, Br75–Co73 2.43"], "rise_from_its_starting_place_Å": 0.02, "bader_charges_e": {"Co73": 1.06, "Br75": -0.49}, "moments_muB": {"cell": 75.0, "Co73": 2.5, "Br75": 0.24, "sizes on the other Co": "2.62 to 2.64"}, "gap_eV": {"r²SCAN+rVV10": 1.24, "HSE06-D3(BJ)": 3.66}, "band_edges_from_the_vacuum_eV": {"r²SCAN+rVV10": {"highest_filled": -6.58, "lowest_empty": -5.34}, "HSE06-D3(BJ)": {"highest_filled": -7.76, "lowest_empty": -4.1}}, "dipole_e_Å": -0.15, "positions_Å": "Co15 9.91 -1.72 13.97; Co17 6.55 -3.96 13.97; Cl45 9.21 -4.33 13.92; Cl63 6.68 -4.28 16.38; Co73 8.35 -3.02 15.72; Cl74 10.16 -1.96 16.38; Br75 7.30 -1.44 14.19"}, {"state": "HBr", "formula": "HBr", "bonded_neighbours_Å": {"H1": "Br2 1.42"}, "bader_charges_e": {"H1": 0.13, "Br2": -0.13}}, {"state": "HCl", "formula": "HCl", "bonded_neighbours_Å": {"H1": "Cl2 1.28"}, "bader_charges_e": {"H1": 0.29, "Cl2": -0.29}}, {"state": "the surface without its Co atom and 2 Cl", "formula": "Co₂₄Cl₄₈", "other_starts_relaxed_by_dft_lie_higher_by_eV": [1.27], "bonded_neighbours_Å": {"Cl62": "Co15 2.32, Co17 2.32", "Cl45": "Co7 2.42, Co17 2.49, Co15 2.49", "Co17": "Cl62 2.32, Cl63 2.32, Cl47 2.35, Cl49 2.49, Cl45 2.49", "Co15": "Cl62 2.32, Cl72 2.32, Cl44 2.35, Cl60 2.49, Cl45 2.49", "Cl72": "Co10 2.32, Co15 2.32", "Co10": "Cl61 2.32, Cl72 2.32, Cl58 2.35, Cl60 2.49, Cl59 2.49"}, "moments_muB": {"cell": 72.0, "sizes on the other Co": "2.62 to 2.64"}, "gap_eV": {"r²SCAN+rVV10": 1.56, "HSE06-D3(BJ)": 3.9}, "dipole_e_Å": 0.01, "positions_Å": "Co10 17.50 11.90 13.64; Co15 14.56 9.95 13.64; Co17 11.62 8.00 13.64; Cl45 14.06 7.51 13.74; Cl62 12.31 10.15 14.15; Cl72 15.25 12.10 14.15"}, {"state": "CoClBr", "formula": "CoBrCl", "bonded_neighbours_Å": {"Co1": "Cl2 2.06, Br3 2.19"}, "bader_charges_e": {"Co1": 1.0, "Cl2": -0.53, "Br3": -0.46}, "moments_muB": {"molecule": 3.0, "Co1": 2.57, "Br3": 0.22, "Cl2": 0.21}, "homo_lumo_gap_eV": {"r²SCAN+rVV10": 1.83, "HSE06-D3(BJ)": 4.24}, "positions_Å": "Co1 8.02 8.01 8.44; Cl2 8.49 7.88 6.43; Br3 7.53 8.15 10.57"}, {"state": "CoCl₂", "formula": "CoCl₂", "bonded_neighbours_Å": {"Co1": "Cl2 2.06, Cl3 2.06"}, "bader_charges_e": {"Co1": 1.06, "Cl3": -0.53}, "moments_muB": {"molecule": 3.0, "Co1": 2.58, "Cl2": 0.21, "Cl3": 0.21}}]}, "run_times": ["r²SCAN+rVV10 relaxation in our DFT code, with the learned potential PET-MAD choosing the steps, 13 runs (72 to 75 atoms): 349 to 2,269 s each on 16 vCPUs (AMD EPYC, AMD EPYC 9755, Intel Xeon).", "r²SCAN+rVV10 single point in our DFT code, with a search for lower electronic states, 13 runs (72 to 75 atoms): 265 to 1,399 s each on 16 vCPUs (AMD EPYC, AMD EPYC 9755, Intel Xeon, Intel Xeon 6975P-C).", "search for low forms with the learned potential PET-MAD and D3(BJ), 5 runs (72 to 75 atoms): 648 to 1,332 s each on 16 vCPUs (AMD EPYC, Intel Xeon).", "search for low forms with the learned potential PET-MAD and D3(BJ) (75 atoms): 936 s on 32 vCPUs (AMD EPYC).", "rev-vdW-DF2 single point in our DFT code, with a search for lower electronic states, 4 runs (72 to 75 atoms): 110 to 640 s each on 16 vCPUs (AMD EPYC, AMD EPYC 9755).", "RPBE single point in our DFT code, with a search for lower electronic states, 4 runs (72 to 75 atoms): 76 to 450 s each on 16 vCPUs (AMD EPYC, AMD EPYC 9755).", "HSE06-D3(BJ) single point in our DFT code, with a search for lower electronic states, 4 runs (72 to 75 atoms): 45 to 47 s each on one H100.", "ωB97M-V single point in our DFT code, with a search for lower electronic states, 3 runs (72 to 75 atoms): 138 to 149 s each on one H100.", "anneals by molecular dynamics, and relaxations with a learned potential, and not DFT, 3 runs (72 to 75 atoms): 70 to 118 s each on one shared H100.", "search for a molecule's low forms with the learned potential OrbMol-v2, 4 runs (2 to 3 atoms): 9 to 13 s each on 8 vCPUs (AMD EPYC).", "r²SCAN+rVV10 relaxation of a molecule in our DFT code, with the learned potential OrbMol-v2 choosing the steps, 4 runs (2 to 3 atoms): 13 to 115 s each on 16 vCPUs (AMD EPYC).", "r²SCAN+rVV10 single point of a molecule in our DFT code, with a search for lower electronic states, 4 runs (2 to 3 atoms): 36 to 201 s each on 8 vCPUs (AMD EPYC, Intel Xeon).", "rev-vdW-DF2 single point of a molecule in our DFT code, with a search for lower electronic states, 4 runs (2 to 3 atoms): 19 to 40 s each on 8 vCPUs (AMD EPYC).", "RPBE single point of a molecule in our DFT code, with a search for lower electronic states, 4 runs (2 to 3 atoms): 9 to 53 s each on 8 vCPUs (AMD EPYC, Intel Xeon).", "HSE06-D3(BJ) single point of a molecule in our DFT code, with a search for lower electronic states, 2 runs (2 atoms): 17 to 21 s each on 8 vCPUs (AMD EPYC).", "ωB97M-V single point of a molecule in our DFT code, with a search for lower electronic states, 2 runs (2 atoms): 59 to 60 s each on 8 vCPUs (AMD EPYC).", "ωB97M-V single point in our DFT code, with a search for lower electronic states (72 atoms): 126 s on one H200.", "HSE06-D3(BJ) single point of a molecule in our DFT code, with a search for lower electronic states (3 atoms): 143 s on 16 vCPUs (Intel Xeon).", "ωB97M-V single point of a molecule in our DFT code, with a search for lower electronic states (3 atoms): 200 s on 16 vCPUs (Intel Xeon).", "HSE06-D3(BJ) single point of a molecule in our DFT code, with a search for lower electronic states (3 atoms): 17 s on one H200.", "ωB97M-V single point of a molecule in our DFT code, with a search for lower electronic states (3 atoms): 27 s on one H200.", "r²SCAN+rVV10 single point of the bulk crystal in our DFT code, with a search for lower electronic states (3 atoms): 8 s on 16 vCPUs (AMD EPYC).", "rev-vdW-DF2 single point of the bulk crystal in our DFT code, with a search for lower electronic states (3 atoms): 6 s on 16 vCPUs (AMD EPYC).", "RPBE single point of the bulk crystal in our DFT code, with a search for lower electronic states (3 atoms): 6 s on 16 vCPUs (AMD EPYC).", "HSE06-D3(BJ) single point of the bulk crystal in our DFT code, with a search for lower electronic states (3 atoms): 100 s on 16 vCPUs (AMD EPYC).", "ωB97M-V single point of the bulk crystal in our DFT code, with a search for lower electronic states (3 atoms): 30 s on one H200."]}